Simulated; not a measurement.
{"formula": "CuRhGeS4", "space_group": "Imma", "property": "elastic stiffness", "method": {"name": "r²SCAN, from the stresses under strains of about 1% with the atoms relaxed, at 0 K", "program": "dft", "known_error": "In our tests of r²SCAN on semiconductors and insulators without moments, the bulk modulus was typically 6% from the measured one (167 crystals), and the shear modulus 4%, mostly too high (57)."}, "notes": ["The constants are the independent ones, in Voigt's notation, with x along a and y in the plane of a and b.", "The first three moduli are a polycrystal's, as Hill's means of Reuss's and Voigt's bounds, and they give the sound speeds and the Debye temperature. The hydrostatic bulk modulus is a single crystal's, in the limit of zero pressure. The minimum conductivity is Cahill's estimate of what vibrations alone would carry in the same solid fully disordered, at high temperature, and isn't the crystal's.", "An elastically stable crystal can still have unstable vibrations.", "The remaining notes are on the crystal's structure and ground state.", "r²SCAN puts Cu's and Ag's filled d levels too high, so such a compound's gap is typically 0.6 to 1.1 eV too narrow, and can close."], "structure": {"cell": {"a": 6.99, "b": 7.059, "c": 9.795}, "sites": [["Cu", "4e", 0, 0.25, 0.6199], ["Rh", "4a", 0, 0, 0], ["Ge", "4c", 0.25, 0.25, 0.25], ["S", "8h", 0, 0.0109, 0.2413], ["S", "8i", 0.2271, 0.25, 0.0079]], "relaxed_in": "r²SCAN", "starting_structure": "a calculated one from the Alexandria database"}, "values": {"bulk_modulus_GPa": 106, "shear_modulus_GPa": 57.9, "young_modulus_GPa": 147, "poisson_ratio": 0.27, "elastically_stable": true, "elastic_constants_GPa": {"C11": 183, "C12": 57.3, "C13": 74.0, "C22": 188, "C23": 78.0, "C33": 165, "C44": 72.0, "C55": 70.5, "C66": 44.6}, "density_g_per_cm3": 5.05, "hydrostatic_bulk_modulus_GPa": 106, "bulk_modulus_bounds_GPa": [106, 106], "shear_modulus_bounds_GPa": [56.6, 59.2], "universal_anisotropy_index": 0.23, "bulk_over_shear_modulus": 1.83, "young_moduli_along_x_y_z_GPa": [147, 148, 117], "linear_compressibilities_along_x_y_z_per_TPa": [3.23, 3.01, 3.19], "longitudinal_sound_speed_km_per_s": 6.03, "transverse_sound_speed_km_per_s": 3.39, "mean_sound_speed_km_per_s": 3.77, "debye_temperature_K": 434, "minimum_lattice_thermal_conductivity_W_per_m_K": 1.1}, "ground_state": {"method": "r²SCAN", "program": "dft", "energy_above_hull_meV_per_atom": 0, "magnetic_order": "none"}, "run_times": {"this_property": ["r²SCAN relaxation in a fixed cell for the elastic constants, 7 runs (14 atoms, 6×6×6 k-mesh): from 16 s (2 steps) to 35 s (4 steps) on 16 vCPUs (AMD EPYC), summing to 3.2 min."]}}